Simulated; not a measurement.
{"title": "The resistivity that ZrSi2's own point defects add", "method": "Plane-wave PAW DFT, at 570 eV with a Fermi–Dirac smearing of 0.1 eV. In a small cell of 72 sites, r²SCAN relaxed each defect from one or more shaken starts with no symmetry, and the lowest end was searched for lower electronic and magnetic states in each functional but LAK, which is run without spin, and only where r²SCAN finds no moment. A moment that gains under 0.01 eV is dropped. That form, and up to two within 0.2 eV of it, were then relaxed with their symmetry held in a large cell of 216 sites at the crystal's own lattice, which chose between them. The resistivity is that of a lone defect in the infinite metal, to all orders in the large cell's self-consistent potential (on 3×3×3 k-points), and is averaged over its equivalent sites and orientations. One at.% is one defect for each 100 of the crystal's atoms. PBEsol, RPBE and LAK take the same structure, scaled to their own volume of the crystal. It's the cold, dilute limit, with no phonons, clusters or Kondo effect, and with no spin–orbit coupling unless that is named.", "our tests": "In our r²SCAN tests on about ten symmetric defects in six good metals, a denser mesh or a smearing of 0.04 eV changed the resistivity by at most 2%, and a cell of half the size by at most 4% (or 5% for one very weak scatterer). On 28 impurities' places, about twice as many fresh starts of the same kinds found nothing lower by more than about 0.01 eV, but other kinds of start often did. The functionals' spread is no bound on the error.", "lab check": "This method passed its lab check on elemental metals. The main method differed from the measured residual resistivities of 67 solutes and vacancies, in 12 elemental metals, by 30% on average, where our limit for passing is 35%. The 6 vacancies were off by a factor of 1.6 on average (5 too high), and the 12 solutes in cobalt by a factor of 1.6 on average (11 too low). The worst was a magnetic solute, too low by a factor of 4.9 in r²SCAN, but within a quarter in three other functionals. The main method differed from 6 less certain values, among them Ru's only two, by a factor of 2.3 on average. We found no measurement for Rh, Ir or a compound.", "host": {"formula": "ZrSi2", "structure": "C49", "space group": "Cmcm (63)", "a, b and c in r²SCAN, Å": [3.689, 14.871, 3.665]}, "defects": [{"defect": "Zr begun between the sites, with a host atom displaced", "the added resistivity in the dilute limit, in µΩ·cm per at.%, as a mean over directions": {"r²SCAN": 65.6, "PBEsol": 60.7, "RPBE": 62.5, "LAK": 67.9}, "the methods' range, as % of their mean": 11, "that resistivity along each axis, in r²SCAN": {"a": 48.5, "b": 108.0, "c": 40.3}, "that resistivity from the small cell, in r²SCAN": {"relaxed": 66.1}, "the relaxed defect, in r²SCAN": {"nearest atoms' distances from it, Å (and those of their sites in the perfect crystal)": ["1 Si at 2.68 (0.93)", "1 Si at 2.78 (2.71)", "2 Si at 2.78 (2.73)", "1 Si at 2.79 (3.06)", "1 Si at 2.80 (2.74)", "2 Zr at 2.81 (2.59)", "2 Zr at 2.84 (2.62)"], "largest move of a host atom, Å": 2.03, "swelling of the crystal at a fixed number of sites, Å³, from the stress": 27.8, "Bader charge, e": 0.94, "host atoms' median Bader charges, e": {"Zr": 1.43}}, "search": {"starts": 7, "of which ended in this form": 2, "next lowest ends, in r²SCAN": [{"eV higher, in the small cell": 0.24, "nearest atoms": {"Si": 5, "Zr": 5}, "shortest distance, Å": 2.43}, {"eV higher, in the small cell": 0.48, "nearest atoms": {"Si": 6, "Zr": 3}, "shortest distance, Å": 2.48}]}, "doubts": ["Some of these results are doubtful; see the notes after them."], "notes_on_the_results": {"doubts": ["A host atom has moved 2.03 Å from its site, so the name says only how the defect began, and the method is less reliable for it."]}}, {"defect": "Si between the sites", "the added resistivity in the dilute limit, in µΩ·cm per at.%, as a mean over directions": {"r²SCAN": 47.2, "PBEsol": 41.1, "RPBE": 45.1, "LAK": 50.3}, "the methods' range, as % of their mean": 20, "that resistivity along each axis, in r²SCAN": {"a": 28.6, "b": 91.6, "c": 21.4}, "that resistivity from the small cell, in r²SCAN": {"relaxed": 50.6}, "the relaxed defect, in r²SCAN": {"nearest atoms' distances from it, Å (and those of their sites in the perfect crystal)": ["2 Si at 2.32 (2.02)", "2 Si at 2.34 (2.03)", "1 Si at 2.35 (2.10)", "1 Zr at 2.87 (2.99)", "4 Zr at 2.88 (2.91)"], "largest move of a host atom, Å": 0.32, "swelling of the crystal at a fixed number of sites, Å³, from the stress": 15.5, "Bader charge, e": -0.29, "host atoms' median Bader charges, e": {"Zr": 1.43}}, "search": {"starts": 5, "of which ended in this form": 2, "next lowest ends, in r²SCAN": [{"eV higher, in the large cell": 0.0, "nearest atoms": {"Si": 3, "Zr": 3}, "shortest distance, Å": 2.32}]}, "doubts": ["Some of these results are doubtful; see the notes after them."], "notes_on_the_results": {"doubts": ["Another form lies within 0.04 eV, and may be the real one."]}}, {"defect": "a vacancy on the Zr site", "the added resistivity in the dilute limit, in µΩ·cm per at.%, as a mean over directions": {"r²SCAN": 44.7, "PBEsol": 43.4, "RPBE": 40.7, "LAK": 45.0}, "the methods' range, as % of their mean": 10, "that resistivity along each axis, in r²SCAN": {"a": 33.0, "b": 74.4, "c": 26.6}, "that resistivity from the small cell, in r²SCAN": {"relaxed": 49.8, "with the host's atoms left on their sites": 57.3}, "the relaxed defect, in r²SCAN": {"nearest atoms' distances from the empty site, Å (and those of their sites in the perfect crystal)": ["4 Si at 2.55 (2.72)", "2 Si at 2.72 (2.82)", "2 Si at 2.73 (2.82)", "2 Si at 2.89 (2.98)"], "largest move of a host atom, Å": 0.2, "swelling of the crystal at a fixed number of sites, Å³, from the stress": -7.9}, "search": {"starts": 1}}, {"defect": "a vacancy on the Si site 4c (number 1)", "the added resistivity in the dilute limit, in µΩ·cm per at.%, as a mean over directions": {"r²SCAN": 34.3, "PBEsol": 31.6, "RPBE": 31.9, "LAK": 35.1}, "the methods' range, as % of their mean": 11, "that resistivity along each axis, in r²SCAN": {"a": 26.0, "b": 53.5, "c": 23.3}, "that resistivity from the small cell, in r²SCAN": {"relaxed": 40.9, "with the host's atoms left on their sites": 51.4}, "the relaxed defect, in r²SCAN": {"nearest atoms' distances from the empty site, Å (and those of their sites in the perfect crystal)": ["2 Si at 2.09 (2.39)"], "largest move of a host atom, Å": 0.31, "swelling of the crystal at a fixed number of sites, Å³, from the stress": -4.7}, "search": {"starts": 1}, "doubts": ["Some of these results are doubtful; see the notes after them."], "notes_on_the_results": {"doubts": ["The small cell's value is 19% higher, so the large one's may not have converged."]}}, {"defect": "a vacancy on the Si site 4c (number 2)", "the added resistivity in the dilute limit, in µΩ·cm per at.%, as a mean over directions": {"r²SCAN": 44.1, "PBEsol": 41.2, "RPBE": 43.0, "LAK": 45.7}, "the methods' range, as % of their mean": 10, "that resistivity along each axis, in r²SCAN": {"a": 23.1, "b": 92.3, "c": 17.0}, "that resistivity from the small cell, in r²SCAN": {"relaxed": 45.8, "with the host's atoms left on their sites": 40.8}, "the relaxed defect, in r²SCAN": {"nearest atoms' distances from the empty site, Å (and those of their sites in the perfect crystal)": ["4 Si at 2.60 (2.60)", "2 Zr at 2.85 (2.82)", "2 Zr at 2.86 (2.82)"], "largest move of a host atom, Å": 0.11, "swelling of the crystal at a fixed number of sites, Å³, from the stress": -1.8}, "search": {"starts": 1}}, {"defect": "Zr bound to a vacancy on the Si site 4c (number 1)", "the added resistivity in the dilute limit, in µΩ·cm per at.%, as a mean over directions": {"r²SCAN": 28.7, "PBEsol": 28.5, "RPBE": 27.3, "LAK": 28.4}, "the methods' range, as % of their mean": 5, "that resistivity along each axis, in r²SCAN": {"a": 22.7, "b": 43.4, "c": 19.9}, "that resistivity from the small cell, in r²SCAN": {"relaxed": 31.0, "with the host's atoms left on their sites": 30.3}, "the relaxed defect, in r²SCAN": {"nearest atoms' distances from it, Å (and those of their sites in the perfect crystal)": ["2 Si at 2.77 (3.02)", "2 Si at 2.81 (2.79)", "4 Zr at 2.81 (2.60)", "2 Si at 2.82 (2.77)"], "largest move of a host atom, Å": 0.27, "distance from the site's middle, Å": 0.87, "swelling of the crystal at a fixed number of sites, Å³, from the stress": 13.6, "Bader charge, e": 0.93, "host atoms' median Bader charges, e": {"Zr": 1.44}}, "search": {"starts": 1}}, {"defect": "Zr on the Si site 4c (number 2)", "the added resistivity in the dilute limit, in µΩ·cm per at.%, as a mean over directions": {"r²SCAN": 91.9, "PBEsol": 88.6, "RPBE": 89.9, "LAK": 95.4}, "the methods' range, as % of their mean": 7, "that resistivity along each axis, in r²SCAN": {"a": 56.4, "b": 177.0, "c": 41.8}, "that resistivity from the small cell, in r²SCAN": {"relaxed": 86.7, "with the host's atoms left on their sites": 116.0}, "the relaxed defect, in r²SCAN": {"nearest atoms' distances from it, Å (and those of their sites in the perfect crystal)": ["4 Si at 2.71 (2.60)", "2 Zr at 2.89 (2.73)", "2 Zr at 3.00 (2.91)", "2 Si at 3.26 (3.38)"], "largest move of a host atom, Å": 0.16, "distance from the site's middle, Å": 0.12, "swelling of the crystal at a fixed number of sites, Å³, from the stress": 12.6, "Bader charge, e": 1.16, "host atoms' median Bader charges, e": {"Zr": 1.44}}, "search": {"starts": 1}}, {"defect": "Si on the Zr site", "the added resistivity in the dilute limit, in µΩ·cm per at.%, as a mean over directions": {"r²SCAN": 18.8, "PBEsol": 19.0, "RPBE": 18.7, "LAK": 18.7}, "the methods' range, as % of their mean": 2, "that resistivity along each axis, in r²SCAN": {"a": 13.7, "b": 30.9, "c": 11.9}, "that resistivity from the small cell, in r²SCAN": {"relaxed": 19.4, "with the host's atoms left on their sites": 21.3}, "the relaxed defect, in r²SCAN": {"nearest atoms' distances from it, Å (and those of their sites in the perfect crystal)": ["1 Si at 2.41 (2.24)", "2 Si at 2.50 (2.45)", "1 Si at 2.64 (2.65)", "2 Si at 2.66 (2.77)", "2 Si at 2.97 (3.11)"], "largest move of a host atom, Å": 0.17, "distance from the site's middle, Å": 0.61, "swelling of the crystal at a fixed number of sites, Å³, from the stress": 1.5, "Bader charge, e": 0.05, "host atoms' median Bader charges, e": {"Zr": 1.44}}, "search": {"starts": 1}}], "off its composition": {"about": "The host's chemical potentials are those of dilute vacancies and antisites (and of any self-interstitials that were calculated) at a low temperature. An excess is held by the commonest of them, as long as that has under 2% of its sites at 400 °C. Near that limit, or near a switch, several defects share it. In our tests the given value was then up to 45% off at that limit, and up to severalfold or more at a switch. No second phase is allowed for, so a real compound may not get that far off its composition.", "energies of formation at the exact composition, eV": {"Zr begun between the sites, with a host atom displaced": {"r²SCAN": 6.38, "PBEsol": 6.32, "RPBE": 5.99}, "Si between the sites": {"r²SCAN": 2.92, "PBEsol": 2.97, "RPBE": 2.83}, "a vacancy on the Zr site": {"r²SCAN": 1.04, "PBEsol": 1.22, "RPBE": 0.99}, "a vacancy on the Si site 4c (number 1)": {"r²SCAN": 1.04, "PBEsol": 1.22, "RPBE": 0.98}, "a vacancy on the Si site 4c (number 2)": {"r²SCAN": 1.51, "PBEsol": 1.65, "RPBE": 1.39}, "Zr bound to a vacancy on the Si site 4c (number 1)": {"r²SCAN": 3.99, "PBEsol": 3.91, "RPBE": 3.68}, "Zr on the Si site 4c (number 2)": {"r²SCAN": 4.94, "PBEsol": 4.71, "RPBE": 4.47}, "Si on the Zr site": {"r²SCAN": 1.81, "PBEsol": 1.81, "RPBE": 1.62}}, "an excess of Zr": {"is held by": {"r²SCAN": "a vacancy on the Si site 4c (number 1)", "PBEsol": "a vacancy on the Si site 4c (number 1)", "RPBE": "a vacancy on the Si site 4c (number 1)"}, "added resistivity in the dilute limit, µΩ·cm for each at.% more Zr": {"r²SCAN": 103.0, "PBEsol": 94.8, "RPBE": 95.7}}, "an excess of Si": {"is held by": {"r²SCAN": "a vacancy on the Zr site", "PBEsol": "a vacancy on the Zr site", "RPBE": "a vacancy on the Zr site"}, "added resistivity in the dilute limit, µΩ·cm for each at.% more Si": {"r²SCAN": 67.0, "PBEsol": 65.1, "RPBE": 61.0}}}, "series": ["The resistivity of compounds for wiring that are off their composition", "The resistivity of self-interstitials in conductors for wiring", "The resistivity of vacancies in conductors for wiring", "The resistivity of antisites in conductors for wiring"], "structures, in r²SCAN": {"crystal": {"primitive vectors, Å": [[0.0, 0.0, -3.6654], [-3.6887, 0.0, 0.0], [-1.8443, 7.4354, 0.0]], "atoms, Å": ["Zr -3.6887 1.575 -0.9164", "Zr -1.8443 5.8604 -2.7491", "Si -1.8443 0.7683 -2.7491", "Si -3.6887 6.6671 -0.9164", "Si -1.8443 3.7137 -0.9164", "Si -3.6887 3.7217 -2.7491"], "supercell, in primitive vectors": [[-3, 3, 0], [3, 3, 0], [-3, 1, -2]]}, "Zr begun between the sites, with a host atom displaced": {"place in the crystal, Å": [-1.844, 1.702, 0.895], "nearest atoms, from there": ["Zr 0 0 0", "Si 0 -2.049 1.723", "Si 0 1.986 -1.94", "Si 1.951 1.982 0.019", "Si -1.951 1.982 0.019", "Si 0 -2.197 -1.713", "Si 0 1.985 1.969", "Zr -1.98 -0.139 -1.993", "Zr 1.98 -0.139 -1.993", "Zr 1.98 -0.13 2.032", "Zr -1.98 -0.13 2.032", "Zr 1.837 -3.254 0.027", "Zr -1.837 -3.254 0.027", "Si -3.67 -0.956 0.016", "Si 3.67 -0.956 0.016", "Si 0 -0.948 -3.706", "Si 0 -0.916 3.778", "Zr 0 4.063 0.019", "Si -3.714 2.018 -1.833", "Si 3.714 2.018 -1.833", "Si -1.863 2.034 -3.691", "Si 1.863 2.034 -3.691", "Si -3.717 2.021 1.872", "Si 3.717 2.021 1.872", "Si 1.863 2.036 3.732", "Si -1.863 2.036 3.732", "Si 0 -4.425 1.844"]}, "Si between the sites": {"place in the crystal, Å": [-3.689, 4.563, -0.916], "nearest atoms, from there": ["Si 0 0 0", "Si 0 -0.892 -2.138", "Si 0 -0.892 2.138", "Si 2.163 -0.887 0", "Si -2.163 -0.887 0", "Si 0 2.349 0", "Zr 0 -2.868 0", "Zr -1.832 1.285 1.82", "Zr 1.832 1.285 -1.82", "Zr -1.832 1.285 -1.82", "Zr 1.832 1.285 1.82", "Si 0 3.734 1.877", "Si 0 3.734 -1.877", "Si 0 2.123 -3.666", "Si 0 2.123 3.666", "Si 1.887 -0.85 -3.708", "Si -1.887 -0.85 3.708", "Si -1.887 -0.85 -3.708", "Si 1.887 -0.85 3.708", "Si -3.698 2.109 0", "Si 3.698 2.109 0", "Si -3.74 -0.844 1.873", "Si -3.74 -0.844 -1.873", "Si 3.74 -0.844 -1.873", "Si 3.74 -0.844 1.873"]}, "a vacancy on the Zr site": {"place in the crystal, Å": [-3.689, 1.575, -0.916], "nearest atoms, from there": ["Si -1.713 -0.681 1.759", "Si 1.713 -0.681 -1.759", "Si -1.713 -0.681 -1.759", "Si 1.713 -0.681 1.759", "Si 0 2.052 -1.779", "Si 0 2.052 1.779", "Si 1.797 2.055 0", "Si -1.797 2.055 0", "Si 1.811 -2.247 0", "Si -1.811 -2.247 0", "Zr 0 -3.133 -1.839", "Zr 0 -3.133 1.839", "Zr -3.688 -0.005 0", "Zr 3.688 -0.005 0", "Zr 0 0.006 -3.691", "Zr 0 0.006 3.691", "Si 1.84 2.138 -3.673", "Si -1.84 2.138 3.673", "Si -1.84 2.138 -3.673", "Si 1.84 2.138 3.673", "Si -3.692 2.143 1.825", "Si -3.692 2.143 -1.825", "Si 3.692 2.143 -1.825", "Si 3.692 2.143 1.825"]}, "a vacancy on the Si site 4c (number 1)": {"place in the crystal, Å": [-1.844, 0.768, -2.749], "nearest atoms, from there": ["Si 0 -1.277 1.655", "Si 0 -1.277 -1.655", "Zr 1.857 0.8 -1.865", "Zr -1.857 0.8 -1.865", "Zr -1.857 0.8 1.865", "Zr 1.857 0.8 1.865", "Zr 1.864 -2.351 0", "Zr -1.864 -2.351 0", "Si -1.817 2.913 0", "Si 1.817 2.913 0", "Si 0 2.918 -1.824", "Si 0 2.918 1.824", "Si -3.643 -0.01 0", "Si 3.643 -0.01 0", "Si 0 -0.042 -3.655", "Si 0 -0.042 3.655", "Si 3.692 -1.537 1.84", "Si -3.692 -1.537 1.84", "Si 3.692 -1.537 -1.84", "Si -3.692 -1.537 -1.84", "Si 0 -4.473 0", "Zr 1.822 -2.328 3.644", "Zr 1.822 -2.328 -3.644", "Zr -1.822 -2.328 -3.644", "Zr -1.822 -2.328 3.644"]}, "a vacancy on the Si site 4c (number 2)": {"place in the crystal, Å": [-1.844, 3.714, -0.916], "nearest atoms, from there": ["Si -1.851 0.008 -1.828", "Si 1.851 0.008 -1.828", "Si 1.851 0.008 1.828", "Si -1.851 0.008 1.828", "Zr 0 2.145 -1.884", "Zr 0 2.145 1.884", "Zr -1.899 -2.138 0", "Zr 1.899 -2.138 0", "Si -1.806 2.853 0", "Si 1.806 2.853 0", "Si 0 -2.863 -1.814", "Si 0 -2.863 1.814", "Si 0 -0.014 -3.646", "Si 0 -0.014 3.646", "Si -3.671 0.007 0", "Si 3.671 0.007 0", "Si 0 -4.434 0", "Zr 1.851 -2.147 -3.681", "Zr -1.851 -2.147 -3.681", "Zr 1.851 -2.147 3.681", "Zr -1.851 -2.147 3.681", "Zr -3.706 2.156 1.835", "Zr -3.706 2.156 -1.835", "Zr 3.706 2.156 -1.835", "Zr 3.706 2.156 1.835"]}, "Zr bound to a vacancy on the Si site 4c (number 1)": {"place in the crystal, Å": [-1.844, 0.768, -2.749], "nearest atoms, from there": ["Zr 0 0.865 0", "Si 0 -1.286 1.741", "Si 0 -1.286 -1.741", "Zr 1.971 0.791 -2.009", "Zr -1.971 0.791 -2.009", "Zr -1.971 0.791 2.009", "Zr 1.971 0.791 2.009", "Zr 1.839 -2.308 0", "Zr -1.839 -2.308 0", "Si -1.929 2.91 0", "Si 1.929 2.91 0", "Si 0 2.911 -1.934", "Si 0 2.911 1.934", "Si -3.662 -0.023 0", "Si 3.662 -0.023 0", "Si 0 -0.022 -3.725", "Si 0 -0.022 3.725", "Si 3.692 -1.543 1.847", "Si -3.692 -1.543 1.847", "Si 3.692 -1.543 -1.847", "Si -3.692 -1.543 -1.847", "Si 0 -4.453 0", "Zr 1.834 -2.329 3.665", "Zr 1.834 -2.329 -3.665", "Zr -1.834 -2.329 -3.665", "Zr -1.834 -2.329 3.665", "Zr 0 5.011 0"]}, "Zr on the Si site 4c (number 2)": {"place in the crystal, Å": [-1.844, 3.714, -0.916], "nearest atoms, from there": ["Zr 0 0.118 0", "Si -1.918 -0.004 -1.915", "Si 1.918 -0.004 -1.915", "Si 1.918 -0.004 1.915", "Si -1.918 -0.004 1.915", "Zr -1.928 -2.18 0", "Zr 1.928 -2.18 0", "Zr 0 2.229 -1.974", "Zr 0 2.229 1.974", "Si -1.779 2.848 0", "Si 1.779 2.848 0", "Si 0 -2.844 -1.804", "Si 0 -2.844 1.804", "Si 0 -0.011 -3.691", "Si 0 -0.011 3.691", "Si -3.708 0.012 0", "Si 3.708 0.012 0", "Si 0 -4.446 0", "Zr 1.857 -2.152 -3.697", "Zr -1.857 -2.152 -3.697", "Zr 1.857 -2.152 3.697", "Zr -1.857 -2.152 3.697", "Zr -3.71 2.157 1.839", "Zr -3.71 2.157 -1.839", "Zr 3.71 2.157 -1.839", "Zr 3.71 2.157 1.839"]}, "Si on the Zr site": {"place in the crystal, Å": [-3.689, 1.575, -0.916], "nearest atoms, from there": ["Si 0 0.545 0.273", "Si 1.725 -0.767 -1.758", "Si -1.725 -0.767 -1.758", "Si -1.747 -0.809 1.759", "Si 1.747 -0.809 1.759", "Si 0 2.125 -1.842", "Si 1.884 2.166 0.011", "Si -1.884 2.166 0.011", "Si 1.831 -2.353 -0.01", "Si -1.831 -2.353 -0.01", "Si 0 2.267 1.951", "Zr 0 0.018 3.658", "Zr 0 -3.164 -1.846", "Zr 0 -3.179 1.847", "Zr 0 0.006 -3.684", "Zr -3.695 -0.004 -0.004", "Zr 3.695 -0.004 -0.004", "Si 1.849 2.137 -3.672", "Si -1.849 2.137 -3.672", "Si -3.694 2.138 -1.838", "Si 3.694 2.138 -1.838", "Si -3.693 2.147 1.835", "Si 3.693 2.147 1.835", "Si -1.86 2.149 3.681", "Si 1.86 2.149 3.681", "Si 1.856 -2.296 -3.637", "Si -1.856 -2.296 -3.637"]}}, "run_times": ["r²SCAN relaxation of the perfect crystal (6 atoms): 23 s on 8 vCPUs (AMD EPYC).", "r²SCAN relaxations from several starts, without symmetry, in the DFT code, 8 runs (71 to 73 atoms): 225 to 1,343 s each on 16 vCPUs (AMD EPYC).", "r²SCAN search for lower electronic states in the DFT code, 8 runs (71 to 73 atoms): 276 to 1,085 s each on 16 vCPUs (AMD EPYC, Intel Xeon).", "PBEsol stresses of the perfect crystal, for its volume, in the DFT code (6 atoms): 41 s on 8 vCPUs (AMD EPYC).", "PBEsol search for lower electronic states in the DFT code, 8 runs (71 to 73 atoms): 125 to 221 s each on 16 vCPUs (AMD EPYC).", "RPBE stresses of the perfect crystal, for its volume, in the DFT code (6 atoms): 40 s on 8 vCPUs (AMD EPYC).", "RPBE search for lower electronic states in the DFT code, 8 runs (71 to 73 atoms): 135 to 228 s each on 16 vCPUs (AMD EPYC).", "r²SCAN relaxation, 9 runs (215 to 217 atoms): 179 to 625 s each on 16 vCPUs (AMD EPYC).", "r²SCAN residual resistivity in the DFT code, 22 runs (71 to 217 atoms): 72 to 679 s each on 16 vCPUs (AMD EPYC).", "PBEsol residual resistivity in the DFT code, 8 runs (215 to 217 atoms): 264 to 432 s each on 16 vCPUs (AMD EPYC).", "RPBE residual resistivity in the DFT code, 8 runs (215 to 217 atoms): 240 to 533 s each on 16 vCPUs (AMD EPYC).", "LAK stresses of the perfect crystal, for its volume, in the DFT code (6 atoms): 53 s on 8 vCPUs (AMD EPYC).", "LAK residual resistivity in the DFT code, 7 runs (215 to 217 atoms): 282 to 506 s each on 16 vCPUs (AMD EPYC).", "r²SCAN single point on the perfect supercell in the DFT code, 2 runs (72 to 216 atoms): 11 to 47 s each on 16 vCPUs (AMD EPYC).", "PBEsol single point on the perfect supercell in the DFT code (216 atoms): 28 s on 16 vCPUs (AMD EPYC).", "RPBE single point on the perfect supercell in the DFT code (216 atoms): 35 s on 16 vCPUs (AMD EPYC).", "r²SCAN stresses of the perfect crystal, for its volume, in the DFT code (6 atoms): 48 s on 8 vCPUs (AMD EPYC).", "LAK residual resistivity in the DFT code, in which at least one calculation stopped for want of memory: 172 s on 16 vCPUs (AMD EPYC).", "LAK residual resistivity in the DFT code (216 atoms): 31 s on one H200."]}